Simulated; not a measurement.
{"formula": "Mn6O7F5", "space_group": "Cm", "property": "refractive index and optical absorption", "method": {"name": "r²SCAN+U by independent particles, moved to HSE06's gap, without excitons, local fields, phonons or spin–orbit coupling", "program": "dft", "known_error": "We have no test on magnets, and in our tests on 54 other crystals with direct gaps over 1.2 eV, it missed the refractive index measured below the gap by 3% on average."}, "notes": ["In a magnet one shift for all transitions is crude, and those within an ion's own shell, which colour many such crystals, are missing. Its magnetic order, with its orbitals, has less symmetry than the given structure, and so adds to any difference between polarisations. Domains, or warmth, would average that part out.", "The onsets share the error of HSE06's gap. In our tests on 44 magnetic insulators of 3d metals, HSE06 missed the measured gap, mostly an edge of absorption, by 0.7 eV on average, and was usually too wide.", "The remaining notes are on the crystal's structure and ground state.", "In our tests on oxides, the gap in r²SCAN with a U missed measured ones by 0.5 eV on average, and was about as often too wide as too narrow.", "r²SCAN+U can choose the wrong magnetic order, or give one to a crystal that really has none."], "structure": {"cell": {"a": 9.178, "b": 6.163, "c": 7.886, "beta": 117.65}, "sites": [["Mn", "2a", 0, 0, 0], ["Mn", "2a", 0.0094, 0, 0.4871], ["Mn", "2a", 0.3375, 0, 0.8335], ["Mn", "2a", 0.3496, 0, 0.3227], ["Mn", "2a", 0.666, 0, 0.1793], ["Mn", "2a", 0.6683, 0, 0.6482], ["O", "2a", 0.575, 0, 0.3909], ["O", "4b", 0.0007, 0.3025, 0.0052], ["O", "4b", 0.1734, 0.1976, 0.6608], ["O", "4b", 0.3427, 0.3048, 0.3227], ["F", "2a", 0.127, 0, 0.2973], ["F", "2a", 0.2174, 0, 0.0184], ["F", "2a", 0.4627, 0, 0.6389], ["F", "2a", 0.7684, 0, 0.9317], ["F", "2a", 0.885, 0, 0.6891]], "relaxed_in": "r²SCAN+U (U = 1.7 eV on Mn)", "starting_structure": "a calculated one from the Materials Project"}, "values": {"refractive_index_at_long_wavelengths": 2.1, "electronic_permittivity": 4.4, "refractive_index_at_589_nm": 2.2, "refractive_index_at_589_nm_by_polarisation": {"at 27° from c": 1.96, "at 55° from a": 2.26, "nearly perpendicular to the ac plane": 2.37}, "birefringence_at_long_wavelengths": 0.389, "birefringence_at_589_nm": 0.411, "abbe_number": 12, "onset_of_direct_absorption_at_1_per_μm_eV": 3.0, "onset_above_band_gap_eV": 0.02, "onset_of_direct_absorption_at_10_per_μm_eV": 3.49, "direct_absorption_at_589_nm_per_μm": 0, "efficiency_of_an_ideal_solar_cell_0.5_μm_thick_by_direct_absorption_percent": 4.4}, "ground_state": {"method": "r²SCAN+U", "program": "dft", "energy_above_hull_meV_per_atom": 27, "magnetic_order": "antiferromagnetic"}, "notes_on_the_results": {"notes": ["Every transition is moved up by 1.36 eV, which makes the least direct gap 3.00 eV, as in HSE06. The band gap in HSE06 is 2.98 eV, and without phonons nothing is absorbed between the two.", "The transition across r²SCAN+U's least direct gap is weak: its Kane energy 2|p|²/m is 0.04 eV, as a mean over polarisations. The first transition at that point whose mean Kane energy is 1 eV or more lies 3.05 eV higher.", "Some polarisation reaches 1 per μm at 3.00 eV, and at 3.17 eV all of them do, a spread of 0.17 eV. The first polarisation lies at 5° from c and the last at 16° from b, 85° apart.", "Up to 10 eV, the mean ε₂, smoothed by 0.1 eV, has peaks of 2.1 at 3.9 eV, 5.9 at 6.0 eV and 3.2 at 8.4 eV.", "Sunlight (AM1.5G) offers 2.0 mA/cm² above the band gap of 2.98 eV, of which a film 500 nm thick on a mirror, with no reflection at its front, absorbs 1.8. With only the radiative loss of a perfect absorber with that gap, a film's efficiency would be 4.4%."]}, "run_times": {"this_property": ["HSE06 single point with band energies (36 atoms, 24 k-points, bands at 6 k-points, spin-polarised): 1.8 min on 32 vCPUs (AMD EPYC).", "r²SCAN+U single point with independent-particle optics (36 atoms, 128 k-points, 64-point k-mesh for the optics, 320 bands, k·p interpolation between the k-points, spin-polarised): 6.1 min on 16 vCPUs (AMD EPYC).", "r²SCAN+U single point with independent-particle optics (36 atoms, 128 k-points, 1 k-point for the optics, 108 empty bands, spin-polarised): 5.6 min on 16 vCPUs (AMD EPYC).", "Together these used 4.1 vCPU-hours."]}}